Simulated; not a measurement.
{"formula": "ZrPd15Sn4", "space_group": "P4/mmm", "property": "Mössbauer parameters", "of": {"nucleus": "119Sn"}, "method": {"name": "r²SCAN", "program": "dft", "known_error": "In our tests its isomer shifts missed 27 measured ones by 0.12 mm/s on average, and its splittings were typically a quarter off, and too large for tin(II)."}, "notes": ["The parameters are for atoms at rest. Velocities are for the γ ray of 23.87 keV. The splitting has the sign of eQVzz, for the excited level's tabulated quadrupole moment Q of −132 mb (Stone, IAEA, INDC(NDS)-0833, 2021). A site's number counts its element's sites in the structure's order.", "The isomer shift is against CaSnO₃ or SnO₂, from the density at the nucleus by a straight line that is fitted to the measured shifts of 27 sites. How well it ranks similar crystals hasn't been tested.", "Spin–orbit coupling is left out, which can move the gradients at and beside Sn. In our tests it moved some heavy elements' by next to nothing, and Bi's in Bi₂Se₃ by over half."], "caution": "Some of these results are doubtful; see the notes after them.", "structure": {"cell": {"a": 4.003, "c": 19.994}, "sites": [["Zr", "1a", 0, 0, 0], ["Pd", "1c", 0.5, 0.5, 0], ["Pd", "2e", 0, 0.5, 0.5], ["Pd", "2h", 0.5, 0.5, 0.1992], ["Pd", "2h", 0.5, 0.5, 0.3995], ["Pd", "4i", 0, 0.5, 0.0987], ["Pd", "4i", 0, 0.5, 0.2997], ["Sn", "2g", 0, 0, 0.2014], ["Sn", "2g", 0, 0, 0.4006]], "relaxed_in": "r²SCAN", "starting_structure": "a calculated one from the Alexandria database"}, "values": {"sites": {"Sn1": {"isomer_shift_mm_per_s": 1.71, "quadrupole_splitting_mm_per_s": -0.03}, "Sn2": {"isomer_shift_mm_per_s": 1.7, "quadrupole_splitting_mm_per_s": -0.01, "Vzz_1e21_V_per_m2": 0.07, "asymmetry": 0, "Vzz_axis": "along c"}}, "mean_isomer_shift_mm_per_s": 1.71}, "ground_state": {"method": "r²SCAN", "program": "dft", "energy_above_hull_meV_per_atom": 0, "magnetic_order": "none"}, "notes_on_the_results": {"notes": ["At Sn1, a coarser mesh of k-points changes the quadrupole splitting by 0.01 mm/s.", "So its gradient, in 10²¹ V/m², isn't given as a value: Vzz = +0.41 along c and η = 0.", "By Löwdin's projections, Sn1's valence shell holds 1.43 s and 2.50 p electrons, of which the p orbital along the axis of Vzz holds 0.84 electrons, and the two across it 0.83 each on average; Sn2's valence shell holds 1.43 s and 2.48 p electrons, of which the p orbital along the axis of Vzz holds 0.83 electrons, and the two across it 0.83 each on average. These counts move charge from anions to cations, so they compare only between sites with like neighbours, and to about 0.03 electron. In our tests an imbalance of under 0.2 electron followed the gradient poorly. In a few test crystals an s electron was worth about +3.6 mm/s of shift, and a p electron −0.4."]}, "run_times": {"this_property": ["r²SCAN single point with electric field gradients, 2 runs (20 atoms): 23 s (288 k-points) and 44 s (576 k-points) on 16 vCPUs (Intel Xeon).", "r²SCAN single point (20 atoms, 676 k-points): 55 s on 16 vCPUs (Intel Xeon).", "Together these used 33 vCPU-minutes."]}}